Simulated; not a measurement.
{"formula": "In2WO4", "space_group": "P-3m1", "property": "core-level binding energy in X-ray photoemission", "of": {"line": "W 4f7/2"}, "method": {"name": "HSE06 without the valence electrons' spin–orbit coupling, with a core electron taken out of one atom in a supercell of 56 atoms, and the valence electrons relaxed (ΔSCF)", "program": "dft", "known_error": "In our tests without moments, this calculation in HSE06 put 15 measured lines of elements past Ti too low by 0.4 to 2.8 eV, so only differences between one element's crystals should be set against measurements."}, "notes": ["The hole leaves the supercell charged. The DFT code adds 0.40 eV for its periodic images, with the electrons' permittivity of 4.6 to 5.2 that it gives in r²SCAN.", "Counted from the valence band's top, an energy tells as much of that top as of the atom's charge, and a spectrum that is counted from the Fermi level would lie higher.", "The energies are the calculation's own, with no measured line to set their scale. In the supercell, the DFT code's search for a lower state of the electrons was off. Satellites, vibrations and surfaces are left out.", "The remaining notes are on the crystal's structure and ground state.", "In our tests on oxides, the gap in r²SCAN with a U missed measured ones by 0.5 eV on average, and was about as often too wide as too narrow."], "caution": "The crystal's structure or ground state is in some doubt; see the notes after the results.", "structure": {"cell": {"a": 6.162, "c": 8.229}, "sites": [["In", "1a", 0, 0, 0], ["In", "1b", 0, 0, 0.5], ["In", "2d", "1/3", "2/3", 0.1839], ["W", "2d", "1/3", "2/3", 0.6731], ["O", "2d", "1/3", "2/3", 0.454], ["O", "6i", 0.1766, 0.8234, 0.7461]], "relaxed_in": "r²SCAN+U (U = 3 eV on W)", "starting_structure": "a guess, made by putting other elements into another crystal's structure, and relaxing or resizing it with learned potentials"}, "values": {"binding_energy_from_the_valence_band_top_eV": 33.5, "counted_from": "the valence band's top"}, "ground_state": {"method": "r²SCAN+U", "program": "dft", "energy_above_hull_meV_per_atom": 228, "magnetic_order": "none"}, "notes_on_the_results": {"notes": ["The same calculation in plain r²SCAN gives 34.16 eV. Part of that difference is the core's own, and alike in all of the element's crystals.", "The remaining notes are on the crystal's structure and ground state.", "The lowest calculated mixture of competing phases rests on the fitted energy of W, with which that metal's compounds are usually off by 0.1 eV for each of its atoms, and seldom by over 0.3. Alloys and other metal-rich compounds of W are left out in r²SCAN+U, and one of them might lower the mixture."]}, "run_times": {"this_property": ["HSE06 single point (14 atoms, 16 k-points): 15 s on 16 vCPUs (AMD EPYC).", "r²SCAN DFPT permittivity and Born charges with their ground state (14 atoms, 100 k-points, further k-points of its own for the field's response): 14 s on 16 vCPUs (AMD EPYC).", "pydefect, image-charge correction: 1 s on 4 vCPUs (Intel Xeon).", "HSE06 ΔSCF core-level binding energy from a ground state and a spin-polarised core-hole run (56 atoms, 4 k-points): 11 min on 32 vCPUs (Intel Xeon).", "r²SCAN+U single point (14 atoms, 16 k-points): 9 s on 4 vCPUs (Intel Xeon).", "r²SCAN single point (14 atoms, 16 k-points): 9 s on 4 vCPUs (Intel Xeon).", "r²SCAN ΔSCF core-level binding energy from a ground state and a spin-polarised core-hole run (56 atoms, 4 k-points): 99 s on 16 vCPUs (Intel Xeon).", "Together these used 6.7 vCPU-hours."]}}